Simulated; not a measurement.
{"formula": "Tl3Al7S12", "space_group": "P2_1", "property": "refractive index and optical absorption", "method": {"name": "r²SCAN by independent particles, moved to HSE06's gap, without excitons, local fields, phonons or spin–orbit coupling", "program": "dft", "known_error": "In our tests on 54 crystals with direct gaps over 1.2 eV, it missed the refractive index measured below the gap by 3% on average, while Abbe numbers were about a quarter too high, and absorption near the edge was often only half the measured."}, "notes": ["If p, d or f levels of Tl form a band edge, spin–orbit coupling mixes them, which can brighten a weak or forbidden transition, though not one that parity forbids.", "The onsets share the error of HSE06's gap. In our tests on 56 compounds of Tl, Pb or Bi, HSE06 without spin–orbit coupling missed the measured gap by 0.5 eV on average, and was usually too wide.", "Coordinates of k are in the reciprocal axes of the conventional cell.", "The remaining notes are on the crystal's structure and ground state.", "The gap in r²SCAN is typically 20 to 30% too narrow, by our tests.", "With spin–orbit coupling a gap in r²SCAN is usually too narrow, so it needn't be nearer the real one than the gap without."], "caution": "Some of these results are doubtful; see the notes after them.", "values": {"refractive_index_at_long_wavelengths": 2.21, "electronic_permittivity": 4.86, "refractive_index_at_589_nm": 2.3, "refractive_index_at_589_nm_by_polarisation": {"at 6° from a": 2.28, "along b": 2.29, "nearly perpendicular to the ab plane": 2.32}, "birefringence_at_long_wavelengths": 0.038, "birefringence_at_589_nm": 0.046, "abbe_number": 17, "onset_of_direct_absorption_at_1_per_μm_eV": 3.79, "onset_above_band_gap_eV": 0.28, "onset_of_direct_absorption_at_10_per_μm_eV": 4.07, "direct_absorption_at_589_nm_per_μm": 0, "efficiency_of_an_ideal_solar_cell_0.5_μm_thick_by_direct_absorption_percent": 0.3}, "structure": {"cell": {"a": 9.133, "b": 12.47, "c": 9.648, "beta": 96.08}, "sites": [["Tl", "2a", 0.0377, 0, 0.0213], ["Tl", "2a", 0.1213, 0.7761, 0.2692], ["Tl", "2a", 0.3811, 0.2734, 0.6659], ["Al", "2a", 0.0197, 0.2867, 0.3001], ["Al", "2a", 0.0317, 0.033, 0.4708], ["Al", "2a", 0.2887, 0.5139, 0.3072], ["Al", "2a", 0.3047, 0.6205, 0.6791], ["Al", "2a", 0.3326, 0.9203, 0.6744], ["Al", "2a", 0.3696, 0.2617, 0.1404], ["Al", "2a", 0.4795, 0.5149, 0.0206], ["S", "2a", 0.0493, 0.4689, 0.3261], ["S", "2a", 0.0723, 0.209, 0.5067], ["S", "2a", 0.1244, 0.2412, 0.1097], ["S", "2a", 0.1385, 0.4932, 0.7068], ["S", "2a", 0.2256, 0.7763, 0.7723], ["S", "2a", 0.2469, 0.9528, 0.4535], ["S", "2a", 0.2713, 0.5796, 0.0921], ["S", "2a", 0.328, 0.0574, 0.8223], ["S", "2a", 0.3555, 0.6443, 0.4581], ["S", "2a", 0.4283, 0.3614, 0.3419], ["S", "2a", 0.4706, 0.3403, 0.9686], ["S", "2a", 0.4735, 0.0937, 0.1879]], "relaxed_in": "r²SCAN", "starting_structure": "a calculated one from the Materials Project"}, "ground_state": {"method": "r²SCAN", "program": "dft", "energy_above_hull_meV_per_atom": 0, "magnetic_order": "none"}, "notes_on_the_results": {"notes": ["Every transition is moved up by 0.45 eV, which makes the least direct gap 3.68 eV, as in HSE06. The band gap in HSE06 is 3.50 eV, and without phonons nothing is absorbed between the two.", "The transition across r²SCAN's least direct gap, at a point near k = (0.13, 0, 0.37), is weak: its Kane energy 2|p|²/m is 0.02 eV, as a mean over polarisations. The first transition at that point whose mean Kane energy is 1 eV or more lies 0.77 eV higher.", "The polarisations' onsets lie close together: their spread, from where one reaches 1 per μm to where all do, is 0.06 eV.", "Up to 11 eV, the mean ε₂, smoothed by 0.1 eV, has a peak of 8.1 at 7.3 eV.", "Spin–orbit coupling, which is left out, narrows the least direct gap by 0.22 eV, and may move the onsets by as much.", "The remaining notes are on the crystal's structure and ground state.", "The ground state's band edges weren't searched for again with spin–orbit coupling, so its gap with that may be too wide."]}, "run_times": {"this_property": ["HSE06 single point with band energies (44 atoms, 6 k-points, bands at 8 k-points): 63 s on 32 vCPUs (AMD EPYC).", "r²SCAN single point with independent-particle optics (44 atoms, 16 k-points, 8-point k-mesh for the optics, 330 bands, k·p interpolation between the k-points): 90 s on 16 vCPUs (AMD EPYC).", "r²SCAN single point with independent-particle optics (44 atoms, 16 k-points, 1 k-point for the optics, 87 empty bands): 39 s on 16 vCPUs (AMD EPYC).", "Together these used 68 vCPU-minutes."]}}